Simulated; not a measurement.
{"formula": "Mg3CdTe4", "space_group": "P-43m", "property": "a dopant's or impurity's charge states, levels and formation energy", "of": {"defect": "Fe on Mg's site"}, "series": ["Guests on Mg's site in Mg3CdTe4 (P-43m)", "Fe on Mg's site in different crystals"], "results": {"r²SCAN+rVV10": {"method": {"name": "r²SCAN+rVV10 supercell at one k-point, searched from several starting structures in PBEsol, corrected for its size, and set against HSE06's band edges, with the energies of the states that are stable or nearly so from a larger supercell of 96 atoms", "program": "VASP 6.6.1 for the supercells and the alignment of the band edges, and our DFT code for the host's permittivities, gap in HSE06 and competing phases, with our own scripts for the search, the relaxations and the size correction", "known_error": "As it's run here, against 45 measured levels of 3d metals on a site (19 in Si or Ge), this method was 0.21 eV off on average, or 17% of the gap (101% at worst), and mostly too high, where guessing mid-gap is 24% off. Any that it didn't find in the gap (8) count as at its edge. That missed our pass mark, since it often mistook the change from one guest to another. As it's run here, 30 levels of 3d metals were 0.19 eV from measured ones on average, or 22% of their mean depth, and mostly too high. Any that it didn't find in the gap (1) count as at its edge. The tests of the method as it's run here weren't blind: the calculation, and our rules for which values count, were refined after results on those cases had been seen, though nothing was fitted to them. With earlier builds and no larger supercell, a blind test passed our mark on 28 levels of Ti to Cu, nearly all in tetrahedral semiconductors, whose depths were 0.18 eV from measured ones on average (21% of the mean depth), though both in gaps of over 3.5 eV were 0.8 eV too high. Formation energies were checked only for 8 interstitial 3d metals in Si, and were 0.43 eV (16%) from measured ones on average, and mostly too low.", "formation_energies": "They are VASP's, all lowered by 0.03 eV, which is our DFT code's difference from it on single points at a charge of 0, each with its own elements. That is because VASP's PAW files here are lighter."}, "values": {"host_band_gap_in_HSE06_eV": 2.75, "stable_charges": [1, 0, -1], "transition_levels": [{"charges": "+1/0", "above_valence_band_eV": 0.83, "below_conduction_band_eV": 1.92}, {"charges": "0/-1", "above_valence_band_eV": 2.33, "below_conduction_band_eV": 0.43}], "formation_energy_with_fermi_level_at_valence_band_top_eV": {"+1": -0.29, "0": 0.54, "-1": 2.87}, "formation_energy_with_fermi_level_in_mid_gap_eV": 0.54, "growth_for_these_energies": {"favours_the_defect": "most", "chemical_potentials_from_elements_at_0_K_eV": {"Fe": 0.0, "Mg": -1.85}, "in_equilibrium_with": ["solid FeTe from the Materials Project", "solid MgTe from the Materials Project"]}, "unpaired_electrons": {"+1": 5, "0": 4, "-1": 3}, "capture_of_a_carrier": {"charge_before": 1, "captures": "electron", "zero_phonon_line_eV": 1.92, "relaxation_energy_eV": 0.21, "mean_phonon_energy_meV": 25, "huang_rhys_factor": 8.4, "classical_barrier_to_nonradiative_capture_eV": 3.53, "emission_peak_if_radiative_eV": 1.71, "emission_width_at_300_K_eV": 0.25}}, "bader_charges": {"method": "Bader's partition of r²SCAN+rVV10's density in our DFT code, on VASP's structures and spins, in units of e. They are usually much smaller than formal charges.", "by_the_cell's_charge": {"+1": {"guest": 0.9, "atom_that_it_replaces": 1.6, "nearest_neighbours": [{"element": "Te", "count": 4, "mean_charge": -1.05, "in_the_perfect_crystal": -1.36}]}, "0": {"guest": 0.81, "atom_that_it_replaces": 1.6, "nearest_neighbours": [{"element": "Te", "count": 4, "mean_charge": -1.15, "in_the_perfect_crystal": -1.36}]}, "−1": {"guest": 0.49, "atom_that_it_replaces": 1.6, "nearest_neighbours": [{"element": "Te", "count": 4, "mean_charge": -1.19, "in_the_perfect_crystal": -1.36}]}}}, "second_code": {"method": "Our DFT code repeated the stable states in r²SCAN+rVV10 as single points on VASP's structures and spins, with its own PAW files and its own energies of the elements. It then searched each for a lower electronic state, with the spin free and the atoms held. The structures, the band edges, any change in a larger supercell and any hydrogen-like estimate are taken from the first calculation, so those aren't checked.", "levels_above_valence_band": {"(+1/0)": {"VASP_eV": 0.83, "dft_eV": 0.82, "difference_as_percent_of_the_gap": -0.3}, "(0/−1)": {"VASP_eV": 2.33, "dft_eV": 2.36, "difference_as_percent_of_the_gap": 1.1}}, "formation_energy_from_the_elements_in_mid_gap": {"VASP_eV": 2.42, "dft_eV": 2.39, "difference_as_percent": -1.1}, "search_by_charge": {"+1": "It found no state more than 0.05 eV lower.", "0": "It found no state more than 0.05 eV lower.", "−1": "It found no state more than 0.05 eV lower."}}}, "HSE06": {"method": {"name": "HSE06 supercell at one k-point, with the atoms relaxed from where r²SCAN+rVV10 left them after a search in PBEsol, and corrected for its size, with r²SCAN+rVV10's changes of energy in a larger supercell of 96 atoms", "program": "Our DFT code, after the semilocal runs in VASP 6.6.1, with our own scripts for the search, the relaxations and the size correction", "known_error": "As it's run here, against 45 measured levels of 3d metals on a site (19 in Si or Ge), this method was 0.18 eV off on average, or 16% of the gap (101% at worst), where guessing mid-gap is 24% off. Any that it didn't find in the gap (7) count as at its edge. That missed our pass mark, since it often mistook the change from one guest to another. As it's run here, 30 levels of 3d metals were 0.18 eV from measured ones on average, or 21% of their mean depth. Any that it didn't find in the gap (5) count as at its edge. The tests of the method as it's run here weren't blind: the calculation, and our rules for which values count, were refined after results on those cases had been seen, though nothing was fitted to them."}, "values": {"host_band_gap_eV": 2.75, "stable_charges": [1, 0, -1], "transition_levels": [{"charges": "+1/0", "above_valence_band_eV": 0.27, "below_conduction_band_eV": 2.49}, {"charges": "0/-1", "above_valence_band_eV": 2.54, "below_conduction_band_eV": 0.21}]}}, "DD-RSH-CAM": {"method": {"name": "DD-RSH-CAM supercell at one k-point, with the atoms relaxed from where r²SCAN+rVV10 left them after a search in PBEsol, and corrected for its size, with r²SCAN+rVV10's changes of energy in a larger supercell of 96 atoms", "program": "Our DFT code, after the semilocal runs in VASP 6.6.1, with our own scripts for the search, the relaxations and the size correction", "known_error": "As it's run here, against 42 measured levels of 3d metals on a site (19 in Si or Ge), this method was 0.23 eV off on average, or 19% of the gap (89% at worst), where guessing mid-gap is 24% off. Any that it didn't find in the gap (7) count as at its edge. That missed our pass mark, since it often mistook the change from one guest to another. It gave no value for 3 more. As it's run here, 27 levels of 3d metals were 0.44 eV from measured ones on average, or 51% of their mean depth. We count that as a miss. Any that it didn't find in the gap (7) count as at its edge. It gave no value for 3 more, which may be the harder ones. The tests of the method as it's run here weren't blind: the calculation, and our rules for which values count, were refined after results on those cases had been seen, though nothing was fitted to them."}, "values": {"host_band_gap_eV": 3.36, "stable_charges": [1, 0], "transition_levels": [{"charges": "+1/0", "above_valence_band_eV": 0.29, "below_conduction_band_eV": 3.07}]}}}, "formation_energy_from_the_elements_in_mid_gap": {"about": "The guest comes from its element at 0 K, and any atom that it replaces returns to its own, so no compound limits their chemical potentials. The Fermi level is in the middle of HSE06's gap, and each method has its own lowest charge there. The elements have r²SCAN's structures and magnetic orders in each method, but for weak moments and moves worth under 0.05 eV, and any change that r²SCAN found in a larger supercell is added in each. Unless it's noted otherwise, the r²SCAN and rev-vdW-DF2 values are VASP's, shifted by our DFT code's difference from it on single points in r²SCAN. The HSE06 value comes from the same code and supercells as its levels, with no dispersion forces. The rev-vdW-DF2 value comes from single points in VASP on r²SCAN's structures and spins, at each charge within 0.5 eV of the lowest in r²SCAN. HSE06's and rev-vdW-DF2's formation energies haven't been checked against measurements. HSE06's value rests on elemental Fe, and a hybrid is poorly suited to a magnetic metal.", "r²SCAN+rVV10": {"program": "VASP, shifted towards our DFT code", "charge": 0, "energy_eV": 2.39}, "HSE06": {"program": "our DFT code", "charge": 0, "energy_eV": 1.36, "by_charge_with_fermi_level_at_valence_band_top_eV": {"+1": 1.09, "0": 1.36, "−1": 3.9}}, "rev-vdW-DF2": {"program": "VASP, shifted towards our DFT code", "charge": 0, "energy_eV": 2.62}, "agreement": {"on_the_sign": "they agree", "spread_eV": 1.26, "spread_as_percent_of_the_mean_size": 59}}, "explaining_quantities": {"about": "These are for the first supercell, and the charges that came out stable, except those whose energy is only an estimate. Each functional relaxes from the last one's structure, and stops once it's predicted to gain under 8 meV more (16 in r²SCAN, after its first step), so distances may be a few hundredths of an Å off its own minimum, or still the last one's. One k-point can split bonds that should be equal, by as much as 6% for a soft centre in a narrow gap, and so a splitting of that size doesn't show a real distortion. A guest's move off its site may be false too. Orbitals are Kohn–Sham ones at the supercell's one k-point, which misses the band edges, and count from that functional's own valence-band top with no correction for the cell's charge, so they aren't transition levels. The nearest atoms needn't all be bonded.", "host_band_edges_on_r²SCAN+rVV10's_structure_with_the_mean_potentials_aligned": {"r²SCAN+rVV10": {"valence_band_top_eV": 0.0, "conduction_band_bottom_eV": 2.4}, "HSE06": {"valence_band_top_eV": -0.29, "conduction_band_bottom_eV": 2.46}}, "host_static_permittivity_in_r²SCAN_principal_values": [7.9, 7.9, 7.9], "r²SCAN+rVV10": {"moments_and_shares": "within VASP's atomic spheres", "nearest_atoms_of_the_replaced_atom_Å": {"Te": [2.79, 2.78, 2.79, 2.79]}, "by_charge": {"+1": {"nearest_atoms_Å": {"Te": [2.62, 2.63, 2.62, 2.63]}, "guest_off_its_site_Å": 0.01, "largest_move_of_a_host_atom_Å": 0.17, "the_cell's_moment_μB": 5, "moment_on_the_guest_μB": 3.67, "highest_filled_orbital": {"eV": -0.29, "percent_on_the_guest": 4}, "lowest_empty_orbital": {"eV": 0.88, "percent_on_the_guest": 89}}, "0": {"nearest_atoms_Å": {"Te": [2.66, 2.67, 2.67, 2.67]}, "guest_off_its_site_Å": 0.01, "largest_move_of_a_host_atom_Å": 0.12, "the_cell's_moment_μB": 4, "moment_on_the_guest_μB": 3.43, "highest_filled_orbital": {"eV": 0.77, "percent_on_the_guest": 90}, "lowest_empty_orbital": {"eV": 1.65, "percent_on_the_guest": 94}}, "-1": {"nearest_atoms_Å": {"Te": [2.64, 2.64, 2.65, 2.65]}, "guest_off_its_site_Å": 0.01, "largest_move_of_a_host_atom_Å": 0.15, "the_cell's_moment_μB": 3, "moment_on_the_guest_μB": 2.79, "highest_filled_orbital": {"eV": 2.26, "percent_on_the_guest": 95}, "lowest_empty_orbital": {"eV": 3.18, "percent_on_the_guest": 7}}}}, "HSE06": {"moments_and_shares": "Hirshfeld's and Voronoi's, in our DFT code", "nearest_atoms_of_the_replaced_atom_Å": {"Te": [2.79, 2.78, 2.79, 2.79]}, "by_charge": {"+1": {"no_atom_moved_in_this_functional": true, "nearest_atoms_Å": {"Te": [2.62, 2.63, 2.62, 2.63]}, "guest_off_its_site_Å": 0.01, "largest_move_of_a_host_atom_Å": 0.17, "the_cell's_moment_μB": 5, "moment_on_the_guest_μB": 3.91, "highest_filled_orbital": {"eV": -0.33, "percent_on_the_guest": 1}, "lowest_empty_orbital": {"eV": 1.49, "percent_on_the_guest": 63}}, "0": {"nearest_atoms_Å": {"Te": [2.71, 2.71, 2.71, 2.71]}, "guest_off_its_site_Å": 0.01, "largest_move_of_a_host_atom_Å": 0.09, "the_cell's_moment_μB": 4, "moment_on_the_guest_μB": 3.66, "highest_filled_orbital": {"eV": -0.21, "percent_on_the_guest": 5}, "lowest_empty_orbital": {"eV": 2.94, "percent_on_the_guest": 80}}, "-1": {"nearest_atoms_Å": {"Te": [2.68, 2.68, 2.68, 2.68]}, "guest_off_its_site_Å": 0.01, "largest_move_of_a_host_atom_Å": 0.11, "the_cell's_moment_μB": 3, "moment_on_the_guest_μB": 2.86, "highest_filled_orbital": {"eV": 1.87, "percent_on_the_guest": 83}, "lowest_empty_orbital": {"eV": 3.66, "percent_on_the_guest": 2}}}}, "DD-RSH-CAM": {"moments_and_shares": "Hirshfeld's and Voronoi's, in our DFT code", "nearest_atoms_of_the_replaced_atom_Å": {"Te": [2.78, 2.78, 2.78, 2.78]}, "by_charge": {"+1": {"nearest_atoms_Å": {"Te": [2.68, 2.68, 2.68, 2.68]}, "guest_off_its_site_Å": 0.01, "largest_move_of_a_host_atom_Å": 0.1, "the_cell's_moment_μB": 5, "moment_on_the_guest_μB": 4.37, "highest_filled_orbital": {"eV": -0.36, "percent_on_the_guest": 0}, "lowest_empty_orbital": {"eV": 2.62, "percent_on_the_guest": 71}}, "0": {"nearest_atoms_Å": {"Te": [2.76, 2.76, 2.76, 2.76]}, "guest_off_its_site_Å": 0.01, "largest_move_of_a_host_atom_Å": 0.03, "the_cell's_moment_μB": 4, "moment_on_the_guest_μB": 3.85, "highest_filled_orbital": {"eV": -0.26, "percent_on_the_guest": 2}, "lowest_empty_orbital": {"eV": 4.21, "percent_on_the_guest": 5}}}}}, "structure": {"host": {"relaxed_in": "r²SCAN+rVV10", "relaxed_by": "our DFT code", "cell": {"a": 6.458}, "sites": [["Mg", "3c", 0, 0.5, 0.5], ["Cd", "1a", 0, 0, 0], ["Te", "4e", 0.2529, 0.2529, 0.2529]], "starting_structure": "an ordered model of a disordered alloy, made by putting other elements into a structure from the Materials Project or the Crystallography Open Database and relaxing it with the learned potential PET-OMat"}, "defect_in_r²SCAN+rVV10": {"supercell_vectors_Å": [[6.458, -6.458, 6.458], [6.458, -6.458, -6.458], [6.458, 12.917, 0.0]], "the_16_nearest_atoms_from_the_guest_by_charge_Å": {"+1": [["Te", 1.53, -1.52, -1.5], ["Te", 1.53, 1.5, 1.51], ["Te", -1.53, -1.51, 1.51], ["Te", -1.53, 1.51, -1.51], ["Mg", -3.22, -0.04, -3.2], ["Mg", 3.22, 0.03, -3.2], ["Mg", -3.23, 0.03, 3.21], ["Mg", -3.23, -3.21, -0.03], ["Mg", 3.23, 3.21, -0.03], ["Mg", 3.24, -0.04, 3.21], ["Mg", -3.22, 3.23, 0.03], ["Cd", 0.06, 3.23, -3.22], ["Cd", -0.04, 3.23, 3.22], ["Mg", 3.23, -3.23, 0.03], ["Cd", -0.05, -3.23, -3.22], ["Cd", 0.04, -3.25, 3.22]], "0": [["Te", 1.55, 1.53, 1.53], ["Te", -1.55, -1.53, 1.53], ["Te", 1.56, -1.54, -1.53], ["Te", -1.55, 1.54, -1.53], ["Mg", -3.2, -0.01, -3.2], ["Mg", 3.2, 0.0, -3.2], ["Mg", -3.2, 0.01, 3.2], ["Mg", 3.2, -0.01, 3.2], ["Cd", 0.0, 3.21, 3.2], ["Cd", 0.0, -3.22, 3.2], ["Mg", -3.21, -3.21, 0.0], ["Mg", 3.21, 3.21, -0.01], ["Cd", 0.0, -3.21, -3.21], ["Cd", 0.0, 3.21, -3.21], ["Mg", -3.21, 3.22, 0.0], ["Mg", 3.21, -3.22, 0.0]], "-1": [["Te", -1.56, -1.51, 1.5], ["Te", 1.57, 1.51, 1.51], ["Te", 1.57, -1.51, -1.51], ["Te", -1.57, 1.51, -1.5], ["Cd", 0.03, 3.17, 3.16], ["Cd", -0.04, -3.17, 3.16], ["Cd", -0.07, 3.17, -3.18], ["Cd", 0.06, -3.17, -3.18], ["Mg", 3.18, 0.01, 3.19], ["Mg", -3.18, -0.01, 3.18], ["Mg", 3.18, 3.19, 0.01], ["Mg", -3.18, -3.19, 0.02], ["Mg", 3.18, -0.03, -3.2], ["Mg", -3.19, 0.03, -3.2], ["Mg", 3.19, -3.2, -0.03], ["Mg", -3.2, 3.2, -0.03]]}}}, "notes": {"on all the methods": ["There, at one mean-value k-point, away from Γ, VASP relaxed 48 defect structures with PBEsol, and then, with r²SCAN+rVV10, the best at each charge that the defect held. A relaxation stops, often at its first step in the second functional, once it is predicted to gain under 4 meV more in the first or 8 meV in the second (16 after its first step), and that gain is counted. One that runs out of steps may have up to 50 meV left. The size correction (after Kumagai and Oba) uses a static permittivity of 7.9. Of the structures in PBEsol, 12 began from random distortions, at charges of +1, 0 and −1. Where PBEsol left other forms near the best there, the lowest few were relaxed in r²SCAN+rVV10 too. That stage found no clearly lower state that is counted.", "An electron that might trap itself beside it wasn't sought.", "Only the nearest neighbours are listed, so longer bonds may be left out.", "Every value leaves out spin–orbit coupling, which in r²SCAN+rVV10 narrows the host's gap by 0.26 eV (11%).", "The host was relaxed with its symmetry kept. On a coarser k-mesh that both codes took, VASP's gap with the supercell's PAW files differs from our DFT code's in HSE06 by −0.081 eV (−3.0%), and in DD-RSH-CAM by −0.085 eV (−2.5%). The conduction-band bottom is set by our DFT code's gap, so depths below it from VASP's cells would change by as much against VASP's own.", "DD-RSH-CAM's share of exact exchange comes from the electronic permittivity in r²SCAN, and wasn't made self-consistent. Fitted to the screening in the random-phase approximation on r²SCAN's bands, its inverse range is 1.11 Å⁻¹.", "The search can still miss a lower structure. In 91 settled defects of a random sample, twelve further random starting structures at each charge that they held lowered the least energy at some Fermi level by over 0.1 eV in 11, in r²SCAN's first supercell. The median of those falls was 0.4 eV (17% of the gap), and the largest 1.9 eV. Counting unstable charges too, 27 of 424 states fell by over 0.1 eV. This record's values include no such further random structures.", "To scale any error here, 0.1 eV is 3.6% of this crystal's gap in HSE06. The tests and other runs of ours that the methods' notes cite mostly used earlier builds of the programs."], "on r²SCAN+rVV10": ["Aligned by the mean electrostatic potential, HSE06's valence-band top lies 0.29 eV below r²SCAN+rVV10's, and its conduction-band bottom 0.06 eV above r²SCAN+rVV10's, whose gap is 2.40 eV with the supercell's settings. Unless it is said below, a deep level stays put while those edges move, so its depth changes by that edge's shift.", "With r²SCAN+rVV10, VASP also relaxed the states that are stable or nearly so in a larger supercell, of 96 atoms whose images lie 15.8 Å apart, and corrected them likewise. That changed their energies by −0.03 eV at +1, +0.01 eV at 0 and −0.02 eV at −1. The results include those changes, while the structures and the relaxation that follows a capture are the first cell's. Any other charge takes the change of the nearest one that was repeated. Counting from the valence-band top, the first cell alone gave (+1/0) at 0.79 eV; (0/−1) at 2.35 eV.", "At a charge of 0, with four unpaired electrons and 95% of the atoms' spin on one Fe, it has 4 Te at 2.67 Å, where Mg had 4 Te at 2.79 Å. At a charge of −1, with three unpaired electrons and 99% of the atoms' spin on one Fe, it has 4 Te at 2.64 Å, where Mg had 4 Te at 2.79 Å. At a charge of +1, with five unpaired electrons and 86% of the atoms' spin on one Fe, it has 4 Te at 2.63 Å, where Mg had 4 Te at 2.79 Å.", "These energies put the crystal 1 meV per atom above its competing phases of other formulas, which is within the functional's error, so it is taken as level with them, which narrows the chemical potentials' range or fixes them.", "At a charge of +1 the defect can capture an electron from the conduction-band bottom, which frees 1.92 eV. The atoms then move, by 1.8 amu^½ Å in mass-weighted distance, and give 0.21 eV to phonons, so the emission peaks at 1.71 eV. Of that relaxation, 0.09 eV is the correction for the cell's size, mostly for the ions' polarisation beyond it. The motion and its forces are only those within the cell. By the forces that set off that motion, the phonons' mean energy is 25 meV, and so the Huang–Rhys factor is 8.4. That makes the band 0.17 eV wide at half its height in the cold, and 0.25 eV at 300 K. The two states' parabolas cross 3.5 eV up, which is the classical barrier to capture without light. Any error in HSE06's gap passes into these energies. Stiff modes rule the phonons' mean energy, so the Huang–Rhys factor is a lower bound. This isn't the light of a transition within Fe's own d or f shells, which wasn't calculated. In our tests of an earlier version of this method in GaN, emission peaks were 0.15 to 0.9 eV too low, or 4 to 26% of its gap.", "Where Fe has a partly filled d or f shell, its levels are less sure, since r²SCAN misplaces such a shell.", "With the Fermi level less than 0.29 eV above the valence-band top its energy is below zero, so it would form until it had pushed the Fermi level back.", "HSE06 often makes so wide a gap too narrow, by a few tenths of an eV or, in the widest, by over 2 eV, so levels may lie further from one edge or both than is given, and one just inside the true gap may be missed. The edges' error also passes into the formation energies of charged states, and of those with a shallow or localised carrier.", "The chemical potentials rest on energies at 0 K in r²SCAN+rVV10, by our DFT code, of the elements, the host and any competing phases, each relaxed within its symmetry and searched for lower magnetic states in small cells. Those phases were picked from lists of known and predicted crystals by earlier calculations and learned potentials' estimates, so one may have been missed. Unmeasured cells that seem to be only the host with a little of the guest weren't counted.", "The formation energy depends only on the difference between the two chemical potentials, and other pairs may give the same."], "on HSE06": ["Our DFT code then relaxed the perfect cell and three of the defect's structures in HSE06, on the same lattice but without dispersion forces. The perfect cell's atoms hardly moved. The valence-band top and the gap of 2.75 eV are HSE06's by our DFT code for the crystal's own cell, whose atoms were relaxed likewise, but on a k-mesh and with its symmetry kept. That hardly changed the gap.", "At each structure's end our DFT code searched for a lower electronic state, with the net spin free. The atoms were held in that search, so it can miss a state that is lower only once they have moved. For the states that count it found none more than 0.03 eV lower.", "With r²SCAN+rVV10, VASP also relaxed the states that are stable or nearly so in a larger supercell, of 96 atoms whose images lie 15.8 Å apart, and corrected them likewise. That changed their energies by −0.03 eV at +1, +0.01 eV at 0 and −0.02 eV at −1. HSE06 wasn't run in that cell, and its energies at those charges are given the same changes. Any other charge takes the change of the nearest one that was repeated.", "Counting from the valence-band top, the study from r²SCAN+rVV10's energies, in the same gap, has (+1/0) at 0.83 eV; (0/−1) at 2.33 eV.", "At a charge of 0, with four unpaired electrons and 92% of the atoms' spin on one Fe, it has 4 Te at 2.71 Å, where Mg had 4 Te at 2.79 Å. At a charge of +1, with five unpaired electrons and 78% of the atoms' spin on one Fe, it has 4 Te at 2.63 Å, where Mg had 4 Te at 2.79 Å. At a charge of −1, with three unpaired electrons and 95% of the atoms' spin on one Fe, it has 4 Te at 2.68 Å, where Mg had 4 Te at 2.79 Å.", "The defect's own relaxation in HSE06 gained 0.00 eV at +1, 0.02 eV at 0 and 0.02 eV at −1.", "Of that relaxation, 0.09 eV is the correction for the cell's size, mostly for the ions' polarisation beyond it. The motion and its forces are only those within the cell. By the forces that set off that motion, the phonons' mean energy is 23 meV, and so the Huang–Rhys factor is 11. That makes the band 0.19 eV wide at half its height in the cold, and 0.29 eV at 300 K. The two states' parabolas cross 4.6 eV up, which is the classical barrier to capture without light. Any error in HSE06's gap passes into these energies. Stiff modes rule the phonons' mean energy, so the Huang–Rhys factor is a lower bound. This isn't the light of a transition within Fe's own d or f shells, which wasn't calculated. This hybrid's light, as it's calculated here, wasn't checked against measurement.", "Where Fe has a partly filled d or f shell, its levels are less sure, since its starting structures and spins come from semilocal functionals, and a hybrid too can misplace such a shell.", "HSE06 often makes so wide a gap too narrow, by a few tenths of an eV or, in the widest, by over 2 eV, so levels may lie further from one edge or both than is given, and one just inside the true gap may be missed."], "on DD-RSH-CAM": ["Our DFT code then relaxed the perfect cell and three of the defect's structures in DD-RSH-CAM, on the same lattice but without dispersion forces. The perfect cell's atoms moved by up to 0.01 Å, which gained 0.00 eV, and the defect's structures were given the same moves beforehand. The valence-band top and the gap of 3.36 eV are DD-RSH-CAM's by our DFT code for the crystal's own cell, whose atoms were relaxed likewise, but on a k-mesh and with its symmetry kept. That narrowed the gap by 0.01 eV. DD-RSH-CAM's share of exact exchange falls from 100% at short range to 18% at long range, which is the inverse of the crystal's electronic permittivity, and is half way between at 0.4 Å.", "At each structure's end our DFT code searched for a lower electronic state, with the net spin free. The atoms were held in that search, so it can miss a state that is lower only once they have moved. For the states that count it found none more than 0.03 eV lower.", "With r²SCAN+rVV10, VASP also relaxed the states that are stable or nearly so in a larger supercell, of 96 atoms whose images lie 15.8 Å apart, and corrected them likewise. That changed their energies by −0.03 eV at +1, +0.01 eV at 0 and −0.02 eV at −1. DD-RSH-CAM wasn't run in that cell, and its energies at those charges are given the same changes. Any other charge takes the change of the nearest one that was repeated.", "No negative state was found to be stable in the gap.", "Counting from the valence-band top, the study from r²SCAN+rVV10's energies, in HSE06's gap of 2.8 eV, has (+1/0) at 0.83 eV; (0/−1) at 2.33 eV. That puts (+1/0) 1.92 eV and (0/−1) 0.43 eV below HSE06's conduction-band bottom.", "At a charge of 0, with four unpaired electrons and 96% of the atoms' spin on one Fe, it has 4 Te at 2.76 Å, where Mg had 4 Te at 2.78 Å. At a charge of +1, with five unpaired electrons and 87% of the atoms' spin on one Fe, it has 4 Te at 2.68 Å, where Mg had 4 Te at 2.78 Å.", "The defect's own relaxation in DD-RSH-CAM gained 0.03 eV at +1, 0.10 eV at 0 and 0.08 eV at −1.", "The atoms then move, by 2.5 amu^½ Å in mass-weighted distance, and give 0.27 eV to phonons, so the emission peaks at 2.80 eV. Of that relaxation, 0.10 eV is the correction for the cell's size, mostly for the ions' polarisation beyond it. The motion and its forces are only those within the cell. By the forces that set off that motion, the phonons' mean energy is 24 meV, and so the Huang–Rhys factor is 11. That makes the band 0.19 eV wide at half its height in the cold, and 0.29 eV at 300 K. The two states' parabolas cross 7.1 eV up, which is the classical barrier to capture without light. Any error in DD-RSH-CAM's gap passes into these energies. Stiff modes rule the phonons' mean energy, so the Huang–Rhys factor is a lower bound. This isn't the light of a transition within Fe's own d or f shells, which wasn't calculated. This hybrid's light, as it's calculated here, wasn't checked against measurement.", "Where Fe has a partly filled d or f shell, its levels are less sure, since its starting structures and spins come from semilocal functionals, and a hybrid too can misplace such a shell."]}, "run_times": ["HSE06 single point, with a search for lower states, in our DFT code, 2 runs (48 atoms): 387 to 894 s each on 8 vCPUs (Intel Xeon).", "HSE06 relaxation, with a search for lower states, in our DFT code, 4 runs (48 atoms): 166 to 3,911 s each on 8 vCPUs (AMD EPYC, Intel Xeon).", "HSE06 band edges of the host in our DFT code, 2 runs (8 atoms): 9 to 14 s each on 16 vCPUs (AMD EPYC).", "HSE06 relaxation of the host's own cell in our DFT code (8 atoms): 12 s on 8 vCPUs (Intel Xeon).", "DD-RSH-CAM single point, with a search for lower states, in our DFT code, 2 runs (48 atoms): 474 to 3,320 s each on 8 vCPUs (AMD EPYC, Intel Xeon).", "DD-RSH-CAM relaxation, with a search for lower states, in our DFT code, 4 runs (48 atoms): 357 to 6,891 s each on 8 vCPUs (AMD EPYC, Intel Xeon).", "DD-RSH-CAM band edges of the host in our DFT code, 2 runs (8 atoms): 14 to 17 s each on 16 vCPUs (AMD EPYC).", "DD-RSH-CAM relaxation of the host's own cell in our DFT code (8 atoms): 51 s on 8 vCPUs (Intel Xeon).", "HSE06 single point of a reference in our DFT code, 2 runs (1 to 2 atoms): 15 to 43 s each on 8 vCPUs (AMD EPYC).", "r²SCAN+rVV10 single point, with a search for lower states, in our DFT code, 4 runs (48 atoms): 141 to 655 s each on 8 vCPUs (AMD EPYC, Intel Xeon).", "r²SCAN+rVV10 single point of a reference in our DFT code, 2 runs (1 to 2 atoms): 4 s each on 8 vCPUs (AMD EPYC)."]}